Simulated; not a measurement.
{"fragment": "cyclo[CH2CH2CH2CH2CH2CH2CH2CH]", "formula": "C8H15", "face": "Rh(211)", "about": "Part of a network of reactions for the thermal atomic layer deposition of Rh on itself. The slab was cut from the crystal at rev-vdW-DF2's lattice (a = 3.811 Å), and is 8.4 Å thick, with its lowest 50% of atoms held. It has (111) terraces three atoms wide, between (100) steps. In rev-vdW-DF2's tests of this slab with Cl, CO and an adatom, a finer k-mesh than the energies' moved an energy of adsorption by up to 0.02 eV (1.3%), a wider cell (where the site was the same) by 0.006 eV (0.4%), and more held layers by 0.03 eV (1.7%), where the percentages are of those energies' mean size. The clean slab has no moment in rev-vdW-DF2, but r²SCAN+rVV10 has a magnetic state that is 2 meV an atom lower, which isn't used.", "method": "Plane-wave PAW DFT. rev-vdW-DF2 made the structures and vibrations, from starts that learned potentials proposed, and r²SCAN+rVV10, optB88-vdW and RPBE are single points on those structures. optB88-vdW is close kin to rev-vdW-DF2, so their agreement shows little, and RPBE has no dispersion, so it binds large fragments too weakly. A star marks what is adsorbed. Each fragment is alone in its cell on a clean face, where a film that grows is crowded and rough. Energies are electronic, with no zero-point energy unless they say so. The slab is Rh72, with its lowest 36 atoms held, in a cell of 1.07 nm² by 27.5 Å, with a dipole correction. Its k-mesh is 2×2 shifted for structures and 3×3 for energies, which are extrapolated from a Gaussian smearing of 0.2 eV. Each energy had a search for lower electronic states. rev-vdW-DF2's also tested for a magnet, and the other methods have spin only where it found one. Free molecules and solids were relaxed in rev-vdW-DF2 too, in cells and meshes of their own, and each method has one cutoff for them and the slab. Atoms count as bonded within 1.22 times the sum of their covalent radii plus 0.1 Å, and hollows of different stacking aren't told apart. Wavenumbers are with the slab held still, so by the reduced mass the stretch of a bond to one of its atoms is too low, by up to about half where that atom is much the lighter.", "search": "The learned potential PET-MAD relaxed 112 starts, which were made by docking it at random sites. It then tried 96 changes to the lowest. Another learned potential relaxed 144 more starts. DFT relaxed 5 of the proposed structures.", "known_errors": ["Against 9 binding energies of H, O and small molecules on Ru, Rh and Ir, derived from measurements, the mean absolute error was 0.33 eV (29% of the mean size) in rev-vdW-DF2, 0.49 (43%) in r²SCAN+rVV10, 0.33 (29%) in optB88-vdW and 0.29 (25%) in RPBE. In rev-vdW-DF2, all of them were too strong. RPBE's error is mostly that of NH₃ and two alkanes, which it binds too weakly or not at all. In rev-vdW-DF2, 7 differences between them of over 0.2 eV (0.61 on average) were 25% off, and 100% had the right sign. So rev-vdW-DF2 missed our pass mark (0.2 eV and 25%, with differences under 50% off and 85% right in sign). Trends between faces are barely tested. No measured case had a halogen, a precursor or a large ligand, or was on Mo or a compound.", "A random 75 early fragments were searched again, about three times as hard and from another seed. In rev-vdW-DF2 that found a state over 0.1 eV lower (3% of a mean formation energy) in 6 of them, by at most 0.8 eV. The larger ones among them had had about 50 to 65 starts on PET-MAD, where later ones have 112."], "first_starts_that_became_something_else_on_PET-MAD": {"cyclo[CH2CH2CH2CH2CH2CH2CHCH]* + H*": 5}, "formation_energy_eV": {"reaction": "8 CH4(g) → cyclo[CH2CH2CH2CH2CH2CH2CH2CH]* + 8.5 H2(g)", "rev-vdW-DF2": 4.87, "r²SCAN+rVV10": 5.34, "optB88-vdW": 4.78, "RPBE": 7.67, "range": "2.89 eV, 51% of their mean size (0.56 eV without RPBE)", "signs": "agree"}, "in_rev-vdW-DF2": {"bonded": "C to 1 Rh", "bonds_to_the_slab_Å": {"C1–Rh(s)": [2.07]}, "own_bonds_Å": {"C1–C3": 1.51, "C3–C6": 1.55, "C6–C9": 1.54, "C9–C12": 1.54, "C12–C15": 1.54, "C15–C18": 1.54, "C1–C21": 1.51, "C18–C21": 1.55}, "bader_charge_e": -0.03, "bader_charges_e": {"C1": -0.11, "C3": 0.03, "C6": 0.04, "C9": 0.03, "C12": 0.05, "C15": 0.03, "C18": 0.04, "C21": 0.03}, "work_function_eV": {"clean": 5.15, "with_it": 4.38}, "d_band_centre_of_the_bonded_atoms_when_clean_eV": -1.59, "largest_move_of_a_slab_atom_Å": 0.04, "wavenumbers_cm-1": "42 46 51 86 116 161 177 211 242 290 296 357 402 447 475 633 695 751 757 789 797 852 887 912 942 969 973 1021 1055 1074 1077 1096 1111 1164 1183 1203 1214 1245 1255 1267 1274 1295 1317 1319 1332 1334 1339 1351 1352 1416 1419 1423 1425 1448 2489 2495 2812 2834 2889 2891 2923 2927 2933 2944 2948 2959 2961 2965 2971", "poses_and_their_eV_above_it_on_the_structures_mesh": [["C to 1 Rh", 0.0], ["C to 2 Rh; H to 1 Rh (×2)", 0.01], ["C to 2 Rh; H to 1 Rh (×2); C to 1 Rh", 0.04], ["C to 1 Rh; H to 1 Rh", 0.04]], "structure_Å": "C1 0.00 0.00 1.70; H2 0.66 0.74 1.20; C3 0.84 -0.98 2.48; H4 0.23 -1.73 3.00; H5 1.51 -1.56 1.76; C6 1.84 -0.32 3.47; H7 1.31 -0.06 4.40; H8 2.58 -1.09 3.74; C9 2.57 0.92 2.92; H10 2.66 0.86 1.82; H11 3.61 0.91 3.28; C12 1.99 2.29 3.33; H13 2.68 3.06 2.95; H14 2.02 2.36 4.43; C15 0.57 2.69 2.88; H16 0.42 3.73 3.21; H17 0.52 2.74 1.77; C18 -0.59 1.83 3.41; H19 -0.30 1.37 4.37; H20 -1.45 2.48 3.64; C21 -1.09 0.73 2.45; H22 -1.76 0.03 2.98; H23 -1.74 1.29 1.70; Rh(s) -0.77 -0.93 0.01"}, "run_times": ["a search for a fragment's poses with the learned potential PET-MAD (95 atoms): 801 s on 16 vCPUs (AMD EPYC).", "relaxations with a learned potential, and not DFT (95 atoms): 50 s on one shared H100.", "rev-vdW-DF2 relaxation of a slab, 6 runs (72 to 95 atoms): 34 to 760 s each on 16 vCPUs (AMD EPYC, Intel Xeon).", "rev-vdW-DF2 single point on a slab, with a search for lower electronic states, 4 runs (72 to 95 atoms): 21 to 1,021 s each on 16 vCPUs (AMD EPYC, Intel Xeon).", "r²SCAN+rVV10 single point on a slab, with a search for lower electronic states, 2 runs (72 to 95 atoms): 139 to 300 s each on 16 vCPUs (AMD EPYC, Intel Xeon).", "optB88-vdW single point on a slab, with a search for lower electronic states, 2 runs (72 to 95 atoms): 38 to 69 s each on 16 vCPUs (AMD EPYC).", "RPBE single point on a slab, with a search for lower electronic states, 2 runs (72 to 95 atoms): 29 to 91 s each on 16 vCPUs (AMD EPYC, Intel Xeon).", "rev-vdW-DF2 force constants of an adsorbate by finite differences in the DFT code, 4 runs (95 atoms): 594 to 863 s each on 16 vCPUs (AMD EPYC)."]}